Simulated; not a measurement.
{"formula": "EuMn2O8", "space_group": "P-3m1", "property": "relaxed structure and formation energy", "method": {"name": "r²SCAN+rVV10", "program": "dft", "known_error": "On layered crystals in our tests, it missed measured formation enthalpies by 0.08 eV per atom and volumes by 1.9% on average. Its competing phases and elements may have used any of our builds. Put on one zero, their energies agreed within 0.13 meV per atom in nine of ten, but about one magnetic run in fifty ended in another state."}, "notes": ["A learned potential took the relaxation's first steps, and DFT finished it. No distortion of lower symmetry was looked for, except any that an order of spins or orbitals brings, so the crystal may be unstable against one.", "The hull is built from a list of measured and predicted phases of these elements, in the same method. Most of those were relaxed by a learned potential and then loosely by DFT, which in a few left the potential's cell as it was.", "In our tests the cohesive energies of 22 transition metals missed by 0.4 eV per atom on average, and a compound carries its elements' errors in proportion.", "The states at the Fermi level are averaged over about 0.1 eV.", "A label such as O1 counts that element's sites, in the structure's order.", "r²SCAN can make the volume of a compound of divalent Eu 5% too small. It also binds trivalent Eu too weakly, by about 0.6 eV for each Eu atom beyond its usual error, in our test against measurement."], "caution": "Some of these results are doubtful; see the notes after them.", "structure": {"cell": {"a": 6.033, "c": 4.902}, "sites": [["Eu", "1a", 0, 0, 0], ["Mn", "2d", "1/3", "2/3", 0.3671], ["O", "2d", "1/3", "2/3", 0.688], ["O", "6i", 0.1869, 0.8131, 0.2611]], "relaxed_in": "r²SCAN+rVV10", "before_relaxation": {"source": "a guess, made by putting other elements into another crystal's structure, and relaxing or resizing it with learned potentials", "space_group": "P-3m1", "cell": {"a": 6.087, "c": 6.349}, "sites": [["Eu", "1a", 0, 0, 0], ["Mn", "2d", "1/3", "2/3", 0.2812], ["O", "2d", "1/3", "2/3", 0.5295], ["O", "6i", 0.1881, 0.8119, 0.1937]]}}, "values": {"formation_energy_eV_per_atom": -1.72, "energy_above_hull_meV_per_atom": 207, "cohesive_energy_eV_per_atom": 4.64, "band_gap_eV": 0.0, "states_at_fermi_level_per_eV_per_atom": 0.43, "unenhanced_sommerfeld_coefficient_mJ_per_K2_per_mol_of_atoms": 1.01, "density_g_per_cm3": 4.19, "volume_Å3_per_atom": 14.05, "magnetic_order": "ferromagnetic", "kind_of_order_is_decided_in_this_method": true, "net_moment_μB_per_formula_unit": 7.0, "dimensions_of_bonding": 2, "is_polar": false, "nearest_neighbours_Å": {"Mn–O": 1.57, "Eu–O": 2.34}, "neighbours": {"Eu": "6 O at 2.34 Å [EuO₆ octahedron]", "Mn": "4 O (1 at 1.57 and 3 at 1.62 Å) [MnO₄ tetrahedron]", "O1": "1 Mn at 1.57 Å", "O2": "1 Mn at 1.62 Å and 1 Eu at 2.34 Å"}, "shortest_distances_of_other_pairs_Å": {"Mn–Mn": 3.72, "Eu–Mn": 3.92}, "lowest_mixture_of_other_formulas": [{"formula": "Eu2Mn2O7", "space_group": "Fd-3m", "share_of_atoms": 0.5, "formation_energy_eV_per_atom": -2.69, "structure_is_from": "the Materials Project"}, {"formula": "MnO2", "space_group": "P4_2/mnm", "share_of_atoms": 0.273, "formation_energy_eV_per_atom": -2.078, "structure_is_from": "the Materials Project"}, {"formula": "O2", "space_group": "C2/m", "share_of_atoms": 0.227, "formation_energy_eV_per_atom": -0.068, "structure_is_from": "the Materials Project"}], "energy_above_that_mixture_meV_per_atom": 207}, "notes_on_the_results": {"notes": ["The crystal's relaxation moved far from the starting structure.", "Through its 6 O, Eu shares corners with 6 Mn. Through its 4 O, Mn shares corners with 3 Eu.", "The strongest bonds, judged by their lengths, form layers, and the shortest contact between those is O–O at 3.03 Å. The longer bonds between the layers, of which the shortest is Mn–O at 3.33 Å, would make it count as three-dimensional if all were about 0.1 Å shorter, so calling it layered says little about how firmly the layers hold.", "The formation energy is relative to distorted bcc Eu (antiferromagnetic in r²SCAN+rVV10), antiferromagnetic δ-Mn (lower in r²SCAN+rVV10 than its usual form) and O₂ molecules.", "Its Eu has a moment of about 6 μB, which marks it as trivalent, or nearly so. The real trivalent ion has no moment in its ground state, since its orbital moment, which is left out here, cancels its spin. r²SCAN+rVV10 also puts its one empty majority-spin 4f level at or just above the Fermi level, which closes any real gap or makes it far too narrow.", "It has no gap, as the valence and conduction bands overlap, by at least 0.43 eV. r²SCAN puts europium's filled 4f states too high, which often closes a gap, and then makes its magnetic order unreliable. In that functional the crystal's electrons nearly fill whole bands, so the real one may well be a semiconductor.", "r²SCAN+rVV10 can choose the wrong magnetic order in a metal."]}, "run_times": {"relaxation_and_ground_state": ["The learned potential PET-OMat, first guess at the structure, which DFT may not use (11 atoms): 8 s on 4 vCPUs (AMD EPYC).", "r²SCAN+rVV10 single point, 17 runs (11 atoms, spin-polarised): from 9 s (80 k-points, light settings) to 19 s (150 k-points, light settings) on 4 vCPUs (AMD EPYC), summing to 3.9 min.", "r²SCAN+rVV10 single point, 13 runs (spin-polarised, light settings): from 6 s (22 atoms, 75 k-points) to 28 s (44 atoms, 72 k-points) on 16 vCPUs, summing to 2.4 min.", "r²SCAN+rVV10 relaxation, 5 runs (11 atoms, spin-polarised): from 12 s (252 k-points, 4 steps) to 35 s (240 k-points, 10 steps) on 16 vCPUs (AMD EPYC), summing to 1.7 min.", "r²SCAN+rVV10 single point with band energies, 2 runs (11 atoms, 640 k-points, spin-polarised): 11 s (bands at 6 k-points) and 16 s (bands at 162 k-points) on 16 vCPUs (AMD EPYC).", "Together these used 88 vCPU-minutes."]}}